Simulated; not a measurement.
{"formula": "V3PN", "space_group": "Cmcm", "property": "pair of antisites", "of": {"defect": "N and P on each other's sites", "charge": 0}, "method": {"name": "r²SCAN supercell, relaxed in a fixed cell", "program": "dft", "known_error": "It wasn't checked against measurement; in our tests larger cells changed it by up to 0.52 eV, and may change it by more where the two atoms aren't neighbours or leave their sites."}, "notes": ["Two nearby atoms of unlike elements, from among N and P, were exchanged in a supercell of 60 atoms that repeats every 9.3 Å, and all atoms were relaxed in the fixed cell."], "values": {"energy_to_exchange_two_nearby_atoms_eV": 2.94}, "structure": {"cell": {"a": 3.1, "b": 9.652, "c": 7.338}, "sites": [["V", "4c", 0, 0.0661, 0.25], ["V", "8f", 0, 0.3654, 0.0508], ["P", "4c", 0, 0.748, 0.25], ["N", "4a", 0, 0, 0]], "relaxed_in": "r²SCAN", "starting_structure": "a calculated one from the Materials Project"}, "ground_state": {"method": "r²SCAN", "program": "dft", "energy_above_hull_meV_per_atom": 17, "magnetic_order": "none"}, "notes_on_the_results": {"notes": ["The cheapest pair is N–P (3.39 Å), whose exchange takes 2.94 eV.", "The mean distance to the atoms that were nearest to each site goes from 2.02 to 2.27 Å with P on N's site (6 V) and from 2.41 to 2.41 Å with N on P's site (8 V, which end at 1.91 to 3.34 Å). Those atoms are each site's nearest before the swap, and needn't be so afterwards. The distances that shorten by 0.4 Å or more, to under 3.6 Å, are 1 V–V from 3.10 to 2.60 Å, 2 N–V from 2.38 to 1.93 Å, 1 N–V from 2.46 to 1.91 Å, 2 V–V from 3.24 to 2.78 Å, 1 P–V from 3.07 to 2.60 Å, 1 P–P from 3.05 to 2.57 Å and 8 more, which may include new bonds. In all, 1 V and 1 N move by 0.7 Å.", "A learned potential (PET-OMat) gave DFT its first guesses, and found no other low minimum by pushing the atoms around this pair, leaving aside any in which it goes back. Also relaxed: N–P (3.05 Å), 0.55 eV higher. That comparison is only on the relaxation's coarser k-points. The relaxation kept any symmetry that the pair has, which may be all that stops its atoms from going back."]}, "run_times": {"this_property": ["The learned potential PET-OMat, relaxations of a supercell with an antisite pair (60 atoms, 2 defect positions): 31 s on 16 vCPUs (Intel Xeon).", "r²SCAN relaxation in a fixed cell, 3 runs (60 atoms, 3×3×3 k-mesh): from 73 s (10 steps) to 77 s (8 steps) on 16 vCPUs (AMD EPYC), summing to 3.7 min.", "r²SCAN single point, 6 runs: from 34 s (10 atoms, 1,440 k-points) to 3.6 min (60 atoms, 240 k-points) on 16 vCPUs (AMD EPYC), summing to 15 min.", "r²SCAN single point (10 atoms, 162 k-points): 9 s on 4 vCPUs (AMD EPYC).", "Together these used 5.2 vCPU-hours.", "Its runs, timed or not, include those on the perfect crystal."]}}